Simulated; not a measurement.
{"formula": "Sr2YPtO6", "space_group": "P2_1/c", "property": "phonon spectrum", "method": {"name": "harmonic phonons by finite displacements in r²SCAN", "program": "The DFT code for the forces and phonopy 4.13 for the interpolation, with our own scripts for the force constants and sums", "known_error": "In our tests on crystals that r²SCAN makes magnetic metals, the highest optical frequency at Γ, without any longitudinal shift, was typically 4% from the measured one and at worst 19% (12 crystals), but it gave a stable ferromagnet (hcp Co) a large imaginary mode in two programs."}, "notes": ["The force constants are from frozen waves at 8 distinct wavevectors, on a superlattice that is at least 11 Å across.", "The electrons are smeared by 0.15 eV, which weakens any anomaly that comes from the Fermi surface.", "The sums over the modes are given whether or not the crystal survives to each temperature, and leave out anharmonicity, thermal expansion, the electrons' part and the spins' part.", "The k-points can move a metal's low modes far: in our tests a denser mesh raised one by half in one metal, and made a large imaginary one real in another.", "The spectrum is that of this magnetic state, and weak moments that the real metal lacks could hide an instability.", "An instability that the Fermi surface causes between the calculated wavevectors could be missed, as could a weak one to a uniform strain.", "The Debye temperature is that of a Debye spectrum with the same mean frequency, and can lie far from the usual one, which rests on the sound waves.", "The dispersion's lines are in the reciprocal axes of the conventional cell, and run from Γ up to the wave that doubles the primitive cell. A point with * is interpolated, which is least sure for the lowest branches, and can make a real mode imaginary.", "Wavevectors q are in the reciprocal axes of the conventional cell.", "The values leave out spin–orbit coupling.", "The remaining notes are on the crystal's structure and ground state.", "Without a U, r²SCAN can turn an insulating oxide or halide with moments into a metal.", "r²SCAN can give a metal moments that are too large, or that the real one lacks, and can choose the wrong order."], "caution": "Some of these results are doubtful; see the notes after them.", "values": {"has_imaginary_modes": false, "highest_frequency_cm-1": 741, "optical_frequencies_at_gamma_cm-1": [82, 91, 94, 105, 106, 107, 110, 116, 119, 126, 126, 130, 133, 139, 140, 141, 145, 163, 203, 209, 218, 227, 229, 230, 235, 235, 246, 281, 288, 289, 297, 301, 313, 326, 340, 341, 353, 354, 360, 362, 365, 368, 378, 393, 412, 543, 577, 579, 582, 584, 584, 590, 592, 593, 597, 708, 741], "frequencies_at_zone_boundary_cm-1": {"q = (0, 0, 1/2)": [55, 55, 57, 57, 101, 101, 106, 106, 110, 110, 117, 117, 120, 120, 136, 136, 144, 144, 160, 160, 169, 169, 190, 190, 228, 228, 232, 232, 243, 243, 286, 286, 293, 293, 310, 310, 333, 333, 340, 340, 361, 361, 377, 377, 380, 380, 381, 381, 563, 563, 572, 572, 584, 584, 594, 594, 608, 608, 735, 735], "q = (1/2, 0, 0)": [58, 70, 81, 88, 92, 96, 99, 100, 108, 109, 116, 121, 133, 141, 145, 149, 151, 156, 161, 166, 167, 173, 188, 199, 199, 203, 221, 230, 242, 245, 274, 276, 299, 310, 313, 315, 329, 334, 337, 339, 349, 361, 362, 362, 365, 370, 417, 419, 547, 562, 563, 574, 598, 600, 607, 609, 612, 613, 740, 740], "q = (1/2, 1/2, 1/2)": [67, 67, 85, 85, 86, 86, 101, 101, 110, 110, 110, 110, 114, 114, 126, 126, 132, 132, 167, 167, 203, 203, 204, 204, 220, 220, 233, 233, 241, 241, 293, 293, 299, 299, 313, 313, 318, 318, 336, 336, 357, 357, 375, 375, 393, 393, 413, 413, 553, 553, 578, 578, 586, 586, 590, 590, 594, 594, 709, 709], "q = (0, 1/2, 1/2)": [69, 69, 85, 85, 89, 89, 100, 100, 102, 102, 122, 122, 145, 145, 153, 153, 157, 157, 165, 165, 171, 171, 189, 189, 210, 210, 223, 223, 236, 236, 284, 284, 311, 311, 313, 313, 331, 331, 333, 333, 357, 357, 359, 359, 373, 373, 410, 410, 554, 554, 562, 562, 596, 596, 610, 610, 611, 611, 740, 740], "q = (1/2, 1/2, 0)": [72, 72, 78, 78, 92, 92, 100, 100, 102, 102, 107, 107, 126, 126, 128, 128, 155, 155, 171, 171, 181, 181, 214, 214, 218, 218, 222, 222, 238, 238, 296, 296, 303, 303, 305, 305, 324, 324, 339, 339, 349, 349, 364, 364, 400, 400, 414, 414, 555, 555, 584, 584, 589, 589, 595, 595, 597, 597, 717, 717], "q = (1/2, 0, 1/2)": [73, 73, 79, 79, 92, 92, 96, 96, 109, 109, 118, 118, 124, 124, 143, 143, 150, 150, 158, 158, 173, 173, 200, 200, 204, 204, 232, 232, 243, 243, 288, 288, 289, 289, 326, 326, 332, 332, 337, 337, 341, 341, 356, 356, 401, 401, 403, 403, 557, 557, 579, 579, 590, 590, 602, 602, 608, 608, 733, 733], "q = (0, 1/2, 0)": [75, 75, 85, 85, 91, 91, 93, 93, 105, 105, 119, 119, 122, 122, 149, 149, 153, 153, 164, 164, 175, 175, 200, 200, 211, 211, 233, 233, 236, 236, 285, 285, 305, 305, 314, 314, 324, 324, 342, 342, 353, 353, 365, 365, 383, 383, 403, 403, 560, 560, 565, 565, 593, 593, 598, 598, 610, 610, 733, 733]}, "dispersion_cm-1": {"(ζ, 0, 0)": {"ζ = 0": [0, 0, 0, 82, 91, 94, 105, 106, 107, 110, 116, 119, 126, 126, 130, 133, 139, 140, 141, 145, 163, 203, 209, 218, 227, 229, 230, 235, 235, 246, 281, 288, 289, 297, 301, 313, 326, 340, 341, 353, 354, 360, 362, 365, 368, 378, 393, 412, 543, 577, 579, 582, 584, 584, 590, 592, 593, 597, 708, 741], "ζ = 1/4*": [57, 57, 73, 82, 92, 93, 101, 102, 112, 114, 115, 120, 126, 127, 128, 139, 139, 149, 153, 153, 163, 179, 202, 212, 216, 218, 224, 234, 240, 244, 281, 283, 297, 298, 309, 320, 328, 337, 338, 347, 349, 350, 362, 364, 365, 395, 396, 411, 544, 568, 569, 583, 591, 596, 597, 598, 602, 605, 726, 740], "ζ = 1/2": [58, 70, 81, 88, 92, 96, 99, 100, 108, 109, 116, 121, 133, 141, 145, 149, 151, 156, 161, 166, 167, 173, 188, 199, 199, 203, 221, 230, 242, 245, 274, 276, 299, 310, 313, 315, 329, 334, 337, 339, 349, 361, 362, 362, 365, 370, 417, 419, 547, 562, 563, 574, 598, 600, 607, 609, 612, 613, 740, 740]}, "(0, ζ, 0)": {"ζ = 0": [0, 0, 0, 82, 91, 94, 105, 106, 107, 110, 116, 119, 126, 126, 130, 133, 139, 140, 141, 145, 163, 203, 209, 218, 227, 229, 230, 235, 235, 246, 281, 288, 289, 297, 301, 313, 326, 340, 341, 353, 354, 360, 362, 365, 368, 378, 393, 412, 543, 577, 579, 582, 584, 584, 590, 592, 593, 597, 708, 741], "ζ = 1/4*": [42, 48, 73, 83, 89, 92, 102, 105, 107, 112, 117, 120, 123, 127, 127, 132, 142, 148, 154, 159, 163, 190, 205, 211, 219, 224, 230, 234, 238, 240, 282, 292, 297, 299, 307, 314, 322, 331, 344, 349, 352, 359, 364, 366, 374, 375, 400, 410, 549, 568, 570, 573, 588, 593, 594, 594, 602, 604, 718, 739], "ζ = 1/2": [75, 75, 85, 85, 91, 91, 93, 93, 105, 105, 119, 119, 122, 122, 149, 149, 153, 153, 164, 164, 175, 175, 200, 200, 211, 211, 233, 233, 236, 236, 285, 285, 305, 305, 314, 314, 324, 324, 342, 342, 353, 353, 365, 365, 383, 383, 403, 403, 560, 560, 565, 565, 593, 593, 598, 598, 610, 610, 733, 733]}, "(0, 0, ζ)": {"ζ = 0": [0, 0, 0, 82, 91, 94, 105, 106, 107, 110, 116, 119, 126, 126, 130, 133, 139, 140, 141, 145, 163, 203, 209, 218, 227, 229, 230, 235, 235, 246, 281, 288, 289, 297, 301, 313, 326, 340, 341, 353, 354, 360, 362, 365, 368, 378, 393, 412, 543, 577, 579, 582, 584, 584, 590, 592, 593, 597, 708, 741], "ζ = 1/4*": [29, 30, 61, 75, 77, 100, 105, 106, 109, 111, 117, 118, 123, 126, 134, 134, 140, 143, 147, 153, 162, 192, 193, 209, 228, 230, 230, 233, 239, 246, 284, 287, 289, 296, 305, 312, 330, 337, 337, 350, 357, 358, 367, 370, 373, 379, 390, 401, 549, 573, 574, 577, 583, 585, 593, 594, 600, 602, 719, 741], "ζ = 1/2": [55, 55, 57, 57, 101, 101, 106, 106, 110, 110, 117, 117, 120, 120, 136, 136, 144, 144, 160, 160, 169, 169, 190, 190, 228, 228, 232, 232, 243, 243, 286, 286, 293, 293, 310, 310, 333, 333, 340, 340, 361, 361, 377, 377, 380, 380, 381, 381, 563, 563, 572, 572, 584, 584, 594, 594, 608, 608, 735, 735]}}, "density_of_states": {"bin_width_cm-1": 40, "percent_of_modes": [0, 4, 15, 12, 6, 10, 2, 9, 11, 6, 3, 0, 0, 2, 11, 4, 0, 1, 3]}, "mean_frequency_cm-1": 297, "mean_frequency_by_element_cm-1": {"Sr": 119, "Y": 200, "Pt": 206, "O": 388}, "debye_temperature_of_the_mean_frequency_K": 570, "widest_gap_cm-1": 124, "branch_groups": [{"branches": 30, "range_cm-1": [0, 248], "kinetic_energy_percent": {"Sr": 39, "O": 27, "Y": 19, "Pt": 15}}, {"branches": 18, "range_cm-1": [274, 419], "kinetic_energy_percent": {"O": 91}}, {"branches": 10, "range_cm-1": [543, 613], "kinetic_energy_percent": {"O": 96}}, {"branches": 2, "range_cm-1": [708, 741], "kinetic_energy_percent": {"O": 97}}], "zero_point_energy_meV_per_atom": 55.3, "vibrational_free_energy_meV_per_atom": {"50 K": 55, "100 K": 53, "200 K": 41, "298 K": 20, "600 K": -81, "1000 K": -271}, "vibrational_entropy_J_per_K_mol_atoms": {"50 K": 1.9, "100 K": 6.7, "200 K": 16.2, "298 K": 23.7, "600 K": 39.3, "1000 K": 51.6}, "isochoric_heat_capacity_J_per_K_mol_atoms": {"50 K": 4.2, "100 K": 10.1, "200 K": 17.2, "298 K": 20.4, "600 K": 23.6, "1000 K": 24.4}, "isochoric_specific_heat_at_298_K_J_per_g_K": 0.368, "mean_on_site_force_constant_N_per_m": {"Sr": 85, "Y": 234, "Pt": 738, "O": 170}, "rms_displacement_along_one_axis_at_298_K_Å": {"Sr": 0.091, "Y": 0.063, "Pt": 0.052, "O": 0.092}, "rms_displacement_along_one_axis_at_0_K_Å": {"Sr": 0.043, "Y": 0.034, "Pt": 0.025, "O": 0.06}, "rms_displacement_by_axis_at_298_K_Å": {"Sr": {"a": 0.09, "b": 0.093, "c": 0.09}, "Y": {"a": 0.064, "b": 0.063, "c": 0.064}, "Pt": {"a": 0.052, "b": 0.053, "c": 0.052}, "O": {"a": 0.09, "b": 0.093, "c": 0.091}}}, "structure": {"cell": {"a": 5.785, "b": 5.818, "c": 9.995, "beta": 124.99}, "sites": [["Sr", "4e", 0.2585, 0.0339, 0.7508], ["Y", "2a", 0, 0, 0], ["Pt", "2d", 0.5, 0, 0.5], ["O", "4e", 0.1941, 0.0161, 0.2644], ["O", "4e", 0.2666, 0.7023, 0.0371], ["O", "4e", 0.3392, 0.2284, 0.0381]], "relaxed_in": "r²SCAN", "starting_structure": "a calculated one from the Alexandria database"}, "ground_state": {"method": "r²SCAN", "program": "dft", "energy_above_hull_meV_per_atom": 0, "magnetic_order": "ferromagnetic"}, "notes_on_the_results": {"notes": ["The zone's boundary is listed only where a wave doubles the cell. The softest mode there has 37% of its kinetic energy on Sr, 30% on Pt, 17% on Y and 16% on O, and moves the atoms mostly along a.", "It's calculated as a metal, without LO–TO splitting, so if the real crystal has a gap, the top of each band of modes may be too low.", "The forces are those of its calculated ferromagnetic order at 0 K.", "The remaining notes are on the crystal's structure and ground state.", "The moments vanish in a run with spin–orbit coupling, so the magnetic order that is given may exist only without it."]}, "run_times": {"this_property": ["r²SCAN single point, 145 runs (spin-polarised): from 29 s (20 atoms, 192 k-points) to 2.5 min (40 atoms, 96 k-points) on 16 vCPUs (AMD EPYC), summing to 3.7 h.", "phonopy, phonon spectrum and thermal properties from given force constants (20 atoms): 2 s on 4 vCPUs (AMD EPYC).", "phonopy, phonon density of states from given force constants (20 atoms): 2 s on 4 vCPUs (AMD EPYC).", "phonopy, phonon dispersion from given force constants (20 atoms): 2 s on 4 vCPUs (AMD EPYC).", "Together these used 59 vCPU-hours."]}}